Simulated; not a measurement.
{"formula": "Ba3Au4Sb4", "space_group": "C2/m", "property": "band gap", "method": {"name": "HSE06, without phonons or spin–orbit coupling, but for the values that name the coupling", "program": "dft", "known_error": "In our tests HSE06 closed several narrow gaps, of up to 0.3 eV, and an optical one of 0.75 eV. A zero can also be false where the real crystal has a lower symmetry."}, "structure": {"cell": {"a": 27.88, "b": 4.76, "c": 4.861, "beta": 99.57}, "sites": [["Ba", "2a", 0, 0, 0], ["Ba", "4i", 0.3483, 0, 0.8643], ["Au", "4i", 0.0995, 0, 0.606], ["Au", "4i", 0.2525, 0, 0.194], ["Sb", "4i", 0.1977, 0, 0.6431], ["Sb", "4i", 0.4469, 0, 0.4626]], "relaxed_in": "r²SCAN+rVV10", "starting_structure": "a calculated one from the Alexandria database"}, "values": {"band_gap_eV": 0.0, "band_gap_with_spin_orbit_eV": 0.0}, "ground_state": {"method": "r²SCAN+rVV10", "program": "dft", "energy_above_hull_meV_per_atom": 43, "band_gap_eV": 0.0, "band_gap_with_spin_orbit_eV": 0.0, "magnetic_order": "none"}, "notes_on_the_results": {"notes": ["When HSE06 is made self-consistent with spin–orbit coupling, there is still no gap."]}, "run_times": {"this_property": ["HSE06 single point with band energies (11 atoms, 49 k-points, bands at 11 k-points): 5.2 min on 16 vCPUs (AMD EPYC).", "r²SCAN+SOC single point with band energies (11 atoms, 100 k-points, with a search for the band edges over many further k-points): 52 s on 16 vCPUs (Intel Xeon).", "HSE06+SOC single point with band energies (11 atoms, 49 k-points, bands at 3 k-points): 5.3 min on 32 vCPUs (Intel Xeon).", "r²SCAN single point (11 atoms, 35 k-points): 12 s on 4 vCPUs (Intel Xeon).", "r²SCAN single point (11 atoms, 288 k-points): 31 s on 16 vCPUs (Intel Xeon).", "r²SCAN single point with band energies, 3 runs (11 atoms, 128 k-points): from 17 s (bands at 30 k-points) to 44 s (bands at 218 k-points) on 16 vCPUs (Intel Xeon), summing to 79 s.", "Together these used 5.0 vCPU-hours."]}}